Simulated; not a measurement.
{"step": "Hf(CH3O)(MeCp)2N* + H* → Hf(MeCp)2N* + CH3OH*", "abbreviations": {"MeCp": "methylcyclopentadienyl, C6H7"}, "face": "HfN(100)", "about": "Part of a network of reactions for the thermal atomic layer deposition of HfN on itself. The slab was cut from the crystal at rev-vdW-DF2's lattice (a = 4.529 Å), and is 6.9 Å thick, with its lowest 50% of atoms held and Hf and N outermost. In rev-vdW-DF2 it had the lowest surface energy of 6 endings with the film's own formula, of 6 low-index faces that aren't polar, each in its smallest cell. In rev-vdW-DF2's tests of this slab with Cl, CO and an adatom, a finer k-mesh than the energies' moved an energy of adsorption by up to 0.02 eV (1.1%), a wider cell (where the site was the same) by 0.01 eV (0.6%), and more held layers by 0.07 eV (3.0%), where the percentages are of those energies' mean size. Its low work function can bring the program's warning of density in the vacuum, but 7.5 Å more vacuum moved the energies of NH₃, NH₂ and Br by at most 0.001 eV (0.1% of their binding). Vibrations are taken on a rigid slab, so by the reduced mass the stretch of a bond to one of its N, other than H's, can be a quarter or more too low.", "method": "Plane-wave PAW DFT in our DFT code. rev-vdW-DF2 made the structures and vibrations, from starts that learned potentials proposed, and r²SCAN+rVV10, optB88-vdW and RPBE are single points on those structures. optB88-vdW is close kin to rev-vdW-DF2, so their agreement shows little, and RPBE has no dispersion, so it binds large fragments too weakly. A star marks what is adsorbed. Each fragment is alone in its cell on a clean face, where a film that grows is crowded and rough. Energies are electronic, with no zero-point energy unless they say so. The slab is Hf60N60, with its lowest 60 atoms held, in a cell of 1.54 nm² by 27.5 Å, with a dipole correction. Its k-mesh is 2×2 shifted for structures and 3×3 shifted for energies, which are extrapolated from a Gaussian smearing of 0.2 eV. Each energy had a search for lower electronic states. rev-vdW-DF2's also tested for a magnet, and the other methods have spin only where it found one. Wavenumbers are with the slab held still, so by the reduced mass the stretch of a bond to one of its atoms is too low, by up to about half where that atom is much the lighter. Reactants and products are each at their lowest found, and apart, from runs that aren't among those timed here. Atoms count as bonded within 1.22 times the sum of their covalent radii plus 0.1 Å, and hollows of different stacking aren't told apart.", "search": "The learned potential PET-MAD began 18 scans and 40 guesses with the bonds half made, and refined the lowest, which it also tried at 24 other places. Another learned potential climbed from 32 copies of the lowest tops. DFT tried 4 of the lowest paths, and a lower one may exist. Moves between sites and conformers are taken to be faster than the step. One calculator jumped between all these structures, which is the likely cause of any warning on its trajectory's energy.", "known_errors": ["Against 15 barriers of small molecules on Ru, Rh, Ir and NiAl, derived from measurements (three are those of functionals that match molecular beams, one of them RPBE), the mean absolute error was 0.41 eV (46% of the mean size) in rev-vdW-DF2, 0.50 (55%) in r²SCAN+rVV10, 0.35 (39%) in optB88-vdW and 0.16 (18%) in RPBE. On average rev-vdW-DF2 put the 7 from the gas 0.56 eV (77%) too low, the 5 splittings on the surface 0.29 eV (31%) too low and the 3 recombinations 0.28 eV (22%) too high. In rev-vdW-DF2, 29 differences between them of over 0.2 eV (0.87 on average) were 58% off, and 86% had the right sign. So rev-vdW-DF2 missed our pass mark (0.2 eV and 25%, with differences under 50% off and 85% right in sign). RPBE met it. Trends between faces are barely tested. No measured case had a halogen, a precursor or a large ligand, or was on Mo or a silicide.", "In all 26 whole reactions that were checked against tabulated enthalpies (of metal halides, carbonyls and RuO₄), all four methods put the way from the gaseous precursor to the film too far uphill, by a mean 1.6 to 1.9 eV a molecule (47% to 57% of the mean size). Their spread doesn't show this error, and how it's shared among the steps is unknown.", "A random 162 steps were searched again on PET-MAD alone, about three times as hard and from another seed. In rev-vdW-DF2 its top was over 0.1 eV lower (about 14% of a typical barrier) in 24, and that much higher in 11. Only 10 of the lower ones were converged saddles that lead to the products, and those were at most 0.5 eV lower.", "As a test of the program alone, VASP made r²SCAN+rVV10 single points on the same structures for 1099 steps of smaller fragments without spin. Its barriers differed from our DFT code's by a mean 0.004 eV (0.6% of their mean size), and by at most 0.03."], "outcome": "The top is a saddle that was converged on DFT's forces, with a negative curvature along its mode. DFT relaxations from its two sides gave the structures before and after it. Those could stop at 0.05 eV/Å, so either may be a shelf and no true minimum.", "top_above_the_reactants_eV": {"rev-vdW-DF2": 2.65, "r²SCAN+rVV10": 3.0, "optB88-vdW": 2.89, "RPBE": 3.21, "range": "0.56 eV, 19% of their mean size (0.35 eV without RPBE)"}, "reaction_energy_eV": {"rev-vdW-DF2": 1.5, "r²SCAN+rVV10": 1.76, "optB88-vdW": 1.74, "RPBE": 1.99, "range": "0.49 eV, 28% of their mean size (0.26 eV without RPBE)", "signs": "agree"}, "rates": {"about": "By transition-state theory, at kT/h over the highest in free energy of the top and the two sides, with no tunnelling, diffusion or count of equivalent paths. Where two fragments meet, a constant is per site, and is to be multiplied by both coverages. The adsorbate's atoms vibrate harmonically on a rigid slab, with imaginary modes and those under 50 cm⁻¹ raised to that, which understates the entropy of what is loosely bound.", "°C": [200, 300, 400], "forward": {"rev-vdW-DF2_zero_point_change_to_the_top_eV": 0.02, "rev-vdW-DF2_prefactor_over_the_top_at_300_°C_per_s": "9.2e+12", "log10_rate_constant_per_s": {"rev-vdW-DF2": [-15.6, -10.6, -7.1], "r²SCAN+rVV10": [-19.3, -13.7, -9.7], "optB88-vdW": [-18.1, -12.7, -8.9], "RPBE": [-21.5, -15.5, -11.3], "range": [5.9, 4.9, 4.2], "range_without_RPBE": [3.7, 3.1, 2.6]}}, "backward": {"rev-vdW-DF2_zero_point_change_to_the_top_eV": 0.01, "rev-vdW-DF2_prefactor_over_the_top_at_300_°C_per_s": "5.4e+11", "log10_rate_constant_per_s": {"rev-vdW-DF2": [-0.5, 1.6, 3.1], "r²SCAN+rVV10": [-1.6, 0.7, 2.3], "optB88-vdW": [-0.6, 1.5, 3.0], "RPBE": [-1.3, 0.9, 2.5], "range": [1.1, 0.9, 0.8], "range_without_RPBE": [1.1, 0.9, 0.8]}}}, "in_rev-vdW-DF2": {"apart": {"Hf(CH3O)(MeCp)2N*": "Hf to 1 Hf; O to 1 Hf; N to 1 Hf", "H*": "H to 1 Hf", "Hf(MeCp)2N*": "Hf to 4 Hf and 1 N; C to 1 Hf (×3); N to 1 Hf", "CH3OH*": "O to 1 Hf"}, "along_the_path": {"before": {"eV_against_the_top_on_the_structures_mesh": -0.69, "parting_Hf1–O32_Å": 2.42, "forming_O32–H34_Å": 2.22, "bonded": "Hf to 4 Hf and 1 N; C to 1 Hf; O to 1 Hf; N to 1 Hf; H to 1 N"}, "top": {"eV_against_the_top_on_the_structures_mesh": 0.0, "parting_Hf1–O32_Å": 2.74, "forming_O32–H34_Å": 1.17, "bonded": "Hf to 3 Hf and 1 N; C to 1 Hf; H to 1 Hf (×2); O to 1 Hf; N to 1 Hf"}, "after": {"eV_against_the_top_on_the_structures_mesh": -0.24, "parting_Hf1–O32_Å": 3.16, "forming_O32–H34_Å": 1.0, "bonded": "Hf to 3 Hf and 1 N; C to 1 Hf (×2); H to 1 Hf; O to 1 Hf; N to 1 Hf"}}, "at_the_top": {"bonds_to_the_slab_Å": {"Hf1–N(s)": [2.46], "Hf1–Hf(s)": [3.15, 3.51, 3.65], "C20–Hf(s)": [2.81], "H21–Hf(s)": [2.33], "O32–Hf(s)": [2.27], "N33–Hf(s)": [1.95], "H34–Hf(s)": [2.21]}, "own_bonds_Å": {"Hf1–C6": 2.71, "C2–C6": 1.49, "Hf1–C7": 2.7, "C6–C7": 1.43, "Hf1–C9": 2.74, "C7–C9": 1.43, "Hf1–C11": 2.66, "C9–C11": 1.4, "Hf1–C13": 2.61, "C6–C13": 1.41, "C11–C13": 1.43, "C15–C19": 1.49, "Hf1–C20": 2.67, "C19–C20": 1.45, "Hf1–C22": 2.53, "C20–C22": 1.43, "Hf1–C24": 2.54, "C22–C24": 1.41, "Hf1–C26": 2.78, "C19–C26": 1.4, "C24–C26": 1.43, "C28–O32": 1.43, "Hf1–N33": 1.9, "O32–H34": 1.17}, "bader_charge_e": -0.79, "bader_charges_e": {"Hf1": 2.08, "C2": 0.02, "C6": -0.05, "C7": -0.3, "C9": -0.11, "C11": -0.14, "C13": -0.15, "C15": 0.03, "C19": -0.07, "C20": -0.3, "C22": -0.11, "C24": -0.17, "C26": -0.12, "C28": 0.47, "O32": -1.18, "N33": -1.41}, "work_function_eV": {"clean": 2.87, "with_it": 2.75}, "d_band_centre_of_the_bonded_atoms_when_clean_eV": 1.44, "largest_move_of_a_slab_atom_Å": 0.35, "wavenumbers_cm-1": "837i 57 61 67 75 83 91 97 105 122 127 135 141 154 181 184 190 208 224 229 236 250 283 310 329 335 338 345 451 584 594 596 601 610 627 632 757 767 777 786 804 827 836 840 850 880 887 931 945 964 972 998 999 1007 1014 1020 1024 1034 1069 1076 1119 1126 1199 1206 1216 1223 1224 1317 1330 1341 1346 1378 1381 1395 1405 1409 1415 1419 1427 1434 1437 1441 1485 1495 1581 2827 2858 2884 2926 2932 2940 2969 2996 3003 3006 3015 3119 3127 3139 3147 3156 3161", "structure_Å": "Hf1 0.00 0.00 2.64; C2 3.53 0.96 3.19; H3 3.88 1.44 4.11; H4 4.42 0.58 2.65; H5 3.02 1.73 2.57; C6 2.57 -0.14 3.49; C7 2.34 -1.33 2.74; H8 3.03 -1.72 1.97; C9 1.45 -2.16 3.49; H10 1.18 -3.18 3.23; C11 1.03 -1.45 4.61; H12 0.36 -1.81 5.39; C13 1.71 -0.19 4.60; H14 1.65 0.58 5.37; C15 -3.79 -1.36 3.22; H16 -4.78 -0.90 3.10; H17 -3.86 -2.07 4.05; H18 -3.59 -1.92 2.29; C19 -2.75 -0.32 3.48; C20 -2.51 0.88 2.72; H21 -3.25 1.28 2.00; C22 -1.65 1.72 3.48; H23 -1.32 2.72 3.19; C24 -1.24 1.00 4.61; H25 -0.57 1.37 5.39; C26 -1.93 -0.25 4.61; H27 -1.88 -1.01 5.39; C28 -1.36 -3.54 2.92; H29 -2.41 -3.79 2.73; H30 -1.23 -3.21 3.96; H31 -0.76 -4.46 2.77; O32 -0.91 -2.51 2.03; N33 0.81 1.65 2.15; H34 -0.08 -2.96 1.33; Hf(s) 1.73 -1.37 -0.09; Hf(s) -2.25 0.95 -0.08; Hf(s) 0.90 1.78 0.20; N(s) -0.28 -0.25 0.20; Hf(s) -1.55 -2.16 -0.11"}}, "notes": ["Whatever has over nine atoms other than H is in a wider cell than the rest. Each energy is taken against its own cell's clean slab."], "doubts": ["Some of these results are doubtful; see the notes after them."], "notes_on_the_results": {"doubts": ["Hf(MeCp)2N* has a ring that lies on the slab, and holds its Hf by only one carbon, so it's well on the way to splitting."]}, "run_times": ["a search for a fragment's poses with the learned potential PET-MAD (153 atoms): 1,199 s on 16 vCPUs (AMD EPYC).", "a search for a step's saddles with the learned potential PET-MAD (154 atoms): 6,439 s on 16 vCPUs (Intel Xeon).", "rev-vdW-DF2 search for a saddle and its ends in our DFT code, with the learned potential PET-MAD choosing the steps, 2 runs (154 atoms): 2,151 to 8,745 s each on 16 vCPUs (AMD EPYC).", "rev-vdW-DF2 relaxation of a slab in our DFT code (120 atoms): 125 s on 16 vCPUs (AMD EPYC).", "a run of our DFT code that needed more memory, 7 runs (120 to 154 atoms): 301 to 2,371 s each on 16 vCPUs (AMD EPYC, Intel Xeon).", "rev-vdW-DF2 single point on a slab in our DFT code, with a search for lower electronic states, 2 runs (120 to 154 atoms): 549 to 1,102 s each on 32 vCPUs (AMD EPYC, Intel Xeon).", "r²SCAN+rVV10 single point on a slab in our DFT code, with a search for lower electronic states, 2 runs (120 to 154 atoms): 654 to 994 s each on 16 vCPUs (AMD EPYC, Intel Xeon).", "optB88-vdW single point on a slab in our DFT code, with a search for lower electronic states, 2 runs (120 to 154 atoms): 298 to 323 s each on 16 vCPUs (Intel Xeon).", "RPBE single point on a slab in our DFT code, with a search for lower electronic states, 2 runs (120 to 154 atoms): 226 to 521 s each on 16 vCPUs (Intel Xeon).", "rev-vdW-DF2 single point on a slab in our DFT code, with a search for lower electronic states (120 atoms): 122 s on 16 vCPUs (AMD EPYC).", "searches for saddles and their ends with a learned potential, and not DFT (154 atoms): 35 s on one shared H100.", "rev-vdW-DF2 force constants of an adsorbate by finite differences in our DFT code, 6 runs (154 atoms): 1,296 to 3,683 s each on 32 vCPUs (AMD EPYC, Intel Xeon)."]}